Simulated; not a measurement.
{"formula": "NiFeV4O12", "space_group": "C2", "property": "piezoelectric response", "method": {"name": "r²SCAN+U (U = 2.4 eV on Ni, 2.5 eV on Fe and 1 eV on V), from the Berry phases and stresses of strained cells, the Born charges and the vibrations at Γ, at 0 K, with those charges from Berry phases, and with the electronic permittivity in HSE06, in its magnetic order", "program": "dft", "known_error": "In our tests of r²SCAN on three crystals like wurtzite, d₃₃ was 2 to 20% from the measured one, and a soft crystal's coefficients, or those whose electrons' and atoms' parts largely cancel, can be much further off; none of those tests was on a magnet."}, "notes": ["Perturbation theory here doesn't take r²SCAN with spin, so the electronic permittivity, on which k² and g rest in part, is HSE06's. In our tests HSE06's electronic permittivity was 5% below the measured one in MnO, and 7 to 25% below PBEsol+U's in four oxides.", "The coefficients are the independent ones of one domain, in Voigt's notation, with x along a and y in the plane of a and b. e is for a held strain, and d for a free crystal. Both change sign in the inverted crystal.", "The remaining notes are on the crystal's structure and ground state.", "In our tests on oxides, the gap in r²SCAN with a U missed measured ones by 0.5 eV on average, and was about as often too wide as too narrow.", "r²SCAN+U can choose the wrong magnetic order, or give one to a crystal that really has none."], "caution": "The crystal's structure or ground state is in some doubt; see the notes after the results.", "structure": {"cell": {"a": 9.927, "b": 8.966, "c": 5.78, "beta": 110.76}, "sites": [["Ni", "2a", 0, -0.0004, 0], ["Fe", "2b", 0, 0.1682, 0.5], ["V", "4c", 0.2022, 0.6761, 0.9904], ["V", "4c", 0.2038, 0.4942, 0.4945], ["O", "4c", 0.1143, 0.0039, 0.3844], ["O", "4c", 0.1168, 0.1648, 0.9008], ["O", "4c", 0.1368, 0.5935, 0.6939], ["O", "4c", 0.141, 0.5755, 0.1974], ["O", "4c", 0.1458, 0.8497, 0.9731], ["O", "4c", 0.1467, 0.3208, 0.4738]], "relaxed_in": "r²SCAN+U (U = 2.4 eV on Ni, 2.5 eV on Fe and 1 eV on V)", "starting_structure": "a calculated one from the Materials Project"}, "values": {"largest_longitudinal_e_C_per_m2": 0.13, "largest_longitudinal_d_pC_per_N": 3.9, "largest_shear_d_pC_per_N": 11.8, "size_of_hydrostatic_d_pC_per_N": 0.5, "largest_longitudinal_g_mV_m_per_N": 44.2, "largest_thickness_coupling_k2_percent": 0.2, "largest_shear_thickness_coupling_k2_percent": 1.4, "largest_clamped_film_e31f_C_per_m2": 0.29, "largest_harvesting_figure_GPa": 0.88, "e_C_per_m2": {"e14": 0.02, "e16": 0.04, "e21": 0.03, "e22": 0.04, "e23": -0.01, "e25": 0.06, "e34": -0.11, "e36": 0.19}, "d_pC_per_N": {"d14": 0.2, "d16": 1.9, "d21": 0.1, "d22": 0.7, "d23": -0.3, "d25": 1.8, "d34": -7.3, "d36": 10.1}, "elastic_constants_GPa": {"C11": 116, "C12": 51.1, "C13": 48.1, "C22": 93.5, "C23": 40.4, "C33": 119, "C44": 23.3, "C55": 34.0, "C66": 22.9, "C15": -1.3, "C25": -7.4, "C35": -0.7, "C46": 6.1}}, "ground_state": {"method": "r²SCAN+U", "program": "dft", "energy_above_hull_meV_per_atom": 16, "magnetic_order": "ferromagnetic", "kind_of_order_is_decided_in_this_method": false}, "notes_on_the_results": {"notes": ["The longitudinal e is largest in size along (x, y, z) = (−0.40, 0.55, 0.74), at −0.13 C/m². Of that, +0.01 comes from the electrons with the atoms held, and −0.14 from the atoms' shifts, to which the vibration at 154 cm⁻¹ (46% Fe, 32% O and 15% V, by kinetic energy) gives −0.10.", "A plate's most nearly longitudinal thickness vibration has a coupling k² of up to 0.2%, with the plate's normal along (x, y, z) = (−0.39, 0.62, 0.68). Along it, the static permittivity with the cell held is 9.6, and the stiffness against stretching is 99 GPa. A shear thickness vibration's k² is up to 1.4%, with the normal along (x, y, z) = (−0.52, 0.00, 0.85). Its motion is along (x, y, z) = (0.00, 1.00, 0.00), with an e of 0.16 C/m² in size and a stiffness at zero field of 17.8 GPa. The static permittivity along that normal is 11.0.", "In a film that its substrate holds in the plane, the transverse coefficient e₃₁,f, which is the charge on its faces for a stretch in the plane, is up to 0.29 C/m² in size, with the film's normal along (x, y, z) = (−0.13, 0.39, 0.91). With that normal, e₃₁,f is +0.29 C/m² for a stretch along (x, y, z) = (0.63, 0.74, −0.23), against −0.04 for one across that. Of the +0.29, −0.01 comes from the electrons with the atoms held, and +0.30 from the atoms' shifts, to which the vibration at 154 cm⁻¹ (46% Fe, 32% O and 15% V, by kinetic energy) gives +0.20. The harvesting figure e₃₁,f²/ε is up to 0.88 GPa, with the normal along (x, y, z) = (−0.13, 0.43, 0.90), where the film's relative permittivity is 10.7.", "In size, the largest longitudinal d is 3.9 pC/N, along (x, y, z) = (−0.36, 0.56, 0.75). The largest voltage coefficient g of a plate with electrodes on its faces, which is d over the free crystal's permittivity, both along its normal, is 44.2 mV m/N, along (x, y, z) = (−0.38, 0.61, 0.70). The largest shear coefficient of any cut is 11.8 pC/N in size, with the field along (x, y, z) = (0.36, 0.00, 0.93), and the shear in the plane normal to the field. The hydrostatic coefficient, which is the polarisation that an equal pressure on all sides gives, is 0.5 pC/N in size. For a field along the polar axis, in whichever sense gives the larger result, the least of the three principal strain coefficients is −0.8 pC/N. That is no further from zero than its error of 0.8 pC/N, so its sign isn't settled.", "For comparison, the crystal was relaxed again and calculated wholly in PBEsol, with a U of 3.5 eV on Fe, 6.2 eV on Ni and 2.4 eV on V. Its volume there is 0.3% larger. Its gap on the k-mesh is then 1.39 eV. That gives a largest longitudinal e of 0.09 C/m² and d of 1.6 pC/N. That relaxation, and any run in PBEsol with phonons or Berry phases, count in this record's times, but not in its values.", "The remaining notes are on the crystal's structure and ground state.", "The magnetic order is undecided, since the lowest states are too close to rank with confidence.", "The gap depends on the order: in r²SCAN+U and on the same k-points, another state, with opposed spins and no net moment, has a gap that is 0.06 eV wider."]}, "run_times": {"this_property": ["r²SCAN+U finite-difference Γ-point phonons with their ground state (18 atoms, 96 k-points, spin-polarised): 14 min on 16 vCPUs (AMD EPYC).", "r²SCAN+U single point with Berry-phase polarisation, 64 runs (18 atoms, spin-polarised): from 30 s (150 k-points) to 3.8 min (252 k-points) on 16 vCPUs, summing to 1.9 h.", "HSE06 single point (18 atoms, 36 k-points, spin-polarised): 8.6 min on 16 vCPUs (Intel Xeon).", "HSE06 DFPT permittivity and Born charges with their ground state (18 atoms, 36 k-points, further k-points of its own for the field's response, spin-polarised): 5.2 min on 32 vCPUs (AMD EPYC).", "PBEsol+U single point, 4 runs (18 atoms, spin-polarised): from 13 s (30 k-points, light settings) to 21 s (36 k-points) on 4 vCPUs (AMD EPYC), summing to 64 s.", "PBEsol+U single point (18 atoms, 168 k-points, spin-polarised): 18 s on 16 vCPUs (AMD EPYC).", "PBEsol+U search for the lowest filling of the orbitals, 2 runs (18 atoms, 12 k-points, spin-polarised, light settings): 11 to 56 s each on 4 vCPUs (AMD EPYC).", "PBEsol+U relaxation (18 atoms, 36 k-points, spin-polarised, 5 steps): 16 s on 16 vCPUs (AMD EPYC).", "PBEsol+U single point with band energies, 3 runs (18 atoms, 168 k-points, spin-polarised): from 20 s (bands at 26 k-points) to 33 s (bands at 30 k-points) on 16 vCPUs (AMD EPYC), summing to 85 s.", "PBEsol+U DFPT Γ-point phonons, permittivity and Born charges with their ground state (18 atoms, 96 k-points, 96-point k-mesh for the field's response in a reduced basis, spin-polarised): 2.0 h on 16 vCPUs (AMD EPYC).", "PBEsol+U single point with Berry-phase polarisation, 9 runs (18 atoms, 150 k-points, spin-polarised): 18 to 91 s each on 16 vCPUs, summing to 6.1 min.", "Together these used 73 vCPU-hours."]}}